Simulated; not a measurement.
{"formula": "BaCo2P2", "space_group": "I4/mmm", "property": "Bader charges", "method": {"name": "r²SCAN, with Bader's analysis of the density", "program": "our DFT code", "known_error": "In our tests on over 100 crystals, our DFT code's and VASP's mean charges of an element differed by 0.01 e in the median, and by about 0.3 e at most, in perchlorates, where our DFT code's match a calculation with all the electrons."}, "notes": ["A Bader charge is not an oxidation state: in a salt it's usually smaller, and in an alloy it also counts how the atoms share the space.", "Our own script averages the atoms' charges, and gives any maximum of the density on a bond between two like atoms of a non-metal or metalloid to those atoms.", "Electrons between the atoms, as in an electride, count as an atom's unless the density has a maximum there.", "The remaining notes are on the crystal's structure and ground state.", "r²SCAN can give a metal moments that are too large, or that the real one lacks, and can choose the wrong order."], "caution": "The crystal's structure or ground state is in some doubt; see the notes after the results.", "structure": {"cell": {"a": 3.807, "c": 12.325}, "sites": [["Ba", "2a", 0, 0, 0], ["Co", "4d", 0, 0.5, 0.25], ["P", "4e", 0, 0, 0.3387]], "relaxed_in": "r²SCAN", "starting_structure": "a calculated one, made by putting other elements into a structure from the Materials Project or the Crystallography Open Database and relaxing it with the learned potential PET-OMat"}, "values": {"mean_charges_e": {"Ba": 1.3, "Co": 0.15, "P": -0.8}, "mean_basin_volumes_Å3": {"Ba": 24.9, "Co": 11.9, "P": 20.3}}, "ground_state": {"method": "r²SCAN", "program": "our DFT code", "energy_above_hull_meV_per_atom": 0, "magnetic_order": "ferromagnetic", "kind_of_order_is_decided_in_this_method": false}, "notes_on_the_results": {"notes": ["The remaining notes are on the crystal's structure and ground state.", "The magnetic order is undecided, since the lowest states are too close to rank with confidence."]}, "run_times": {"this_property": ["Our DFT code, r²SCAN single point with Bader charges (5 atoms, 972 k-points, spin-polarised): 51 s on 4 vCPUs (AMD EPYC)."]}}